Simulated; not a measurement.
{"formula": "Li7VN4", "space_group": "P4_2/nmc", "property": "phonon spectrum", "method": {"name": "harmonic phonons by finite displacements in r²SCAN", "program": "The DFT code for the forces and phonopy 4.13 for the interpolation, with our own scripts for the force constants and sums", "known_error": "In our tests of r²SCAN on insulators without moments, the highest optical frequency at Γ, without any longitudinal shift, was typically 1.3% from the measured one (91 crystals) and the entropy at 298 K 1.2% (62), with nine in ten within about 6 and 4%, but one soft polar mode was 30% too low."}, "notes": ["The force constants are from frozen waves at 7 distinct wavevectors, on a superlattice that is at least 16 Å across.", "The LO–TO splitting is from Born charges and ε∞ found by perturbation theory with r²SCAN.", "The optical frequencies at Γ are without the shift of the longitudinal modes.", "The sums over the modes are given whether or not the crystal survives to each temperature, and leave out anharmonicity and thermal expansion.", "An instability between the calculated wavevectors could be missed, as could a weak one to a uniform strain.", "The Debye temperature is that of a Debye spectrum with the same mean frequency, and can lie far from the usual one, which rests on the sound waves.", "The dispersion's lines are in the reciprocal axes of the conventional cell, and run from Γ up to the wave that doubles the primitive cell. A point with * is interpolated, which is least sure for the lowest branches, and can make a real mode imaginary. At ζ = 0 the longitudinal modes have their shift for that direction.", "The remaining notes are on the crystal's structure and ground state.", "A real form can lie above another if it is made at high pressure or temperature. DFT can also misrank two forms, as r²SCAN puts rutile above anatase, and hcp Co above bcc.", "The gap in r²SCAN is typically 20 to 30% too narrow, by our tests."], "caution": "The crystal's structure or ground state is in some doubt; see the notes after the results.", "values": {"has_imaginary_modes": false, "highest_frequency_cm-1": 851, "optical_frequencies_at_gamma_cm-1": [155, 155, 185, 186, 186, 188, 190, 236, 236, 248, 248, 266, 282, 308, 320, 320, 358, 358, 365, 365, 381, 395, 402, 402, 407, 408, 408, 411, 411, 412, 427, 437, 452, 461, 481, 481, 484, 495, 495, 499, 511, 512, 516, 516, 526, 527, 537, 537, 537, 540, 542, 542, 546, 555, 600, 600, 604, 612, 612, 630, 654, 741, 741, 751, 751, 762, 786, 791, 812], "highest_longitudinal_frequency_at_gamma_cm-1": 851, "frequencies_at_zone_boundary_cm-1": {"M": [88, 88, 126, 126, 168, 168, 175, 175, 222, 222, 234, 234, 242, 242, 277, 277, 299, 299, 342, 342, 363, 363, 387, 387, 401, 401, 412, 412, 415, 415, 425, 425, 434, 434, 438, 438, 469, 469, 481, 481, 485, 485, 488, 488, 502, 502, 515, 515, 531, 531, 533, 533, 538, 538, 567, 567, 608, 608, 614, 614, 636, 636, 645, 645, 726, 726, 740, 740, 809, 809, 825, 825], "X": [110, 110, 157, 157, 177, 177, 192, 192, 198, 198, 239, 239, 252, 252, 260, 260, 302, 302, 314, 314, 350, 350, 358, 358, 384, 384, 390, 390, 410, 410, 432, 432, 450, 450, 451, 451, 473, 473, 474, 474, 494, 494, 503, 503, 521, 521, 528, 528, 532, 532, 536, 536, 553, 553, 556, 556, 583, 583, 599, 599, 636, 636, 645, 645, 744, 744, 746, 746, 805, 805, 816, 816], "Z": [124, 124, 155, 155, 194, 194, 205, 205, 265, 265, 283, 283, 308, 308, 325, 325, 350, 350, 360, 360, 366, 366, 376, 376, 398, 398, 414, 414, 415, 415, 420, 420, 429, 429, 433, 433, 445, 445, 458, 458, 469, 469, 469, 469, 483, 483, 523, 523, 534, 534, 538, 538, 548, 548, 557, 557, 566, 566, 599, 599, 632, 632, 639, 639, 724, 724, 725, 725, 774, 774, 830, 830], "A": [143, 143, 195, 195, 195, 195, 231, 231, 273, 273, 283, 283, 283, 283, 303, 303, 360, 360, 372, 372, 372, 372, 392, 392, 403, 403, 403, 403, 415, 415, 427, 427, 429, 429, 429, 429, 446, 446, 452, 452, 452, 452, 463, 463, 480, 480, 512, 512, 512, 512, 525, 525, 548, 548, 564, 564, 582, 582, 621, 621, 621, 621, 634, 634, 741, 741, 764, 764, 764, 764, 809, 809], "R": [188, 188, 194, 194, 194, 194, 222, 222, 263, 263, 283, 283, 291, 291, 301, 301, 318, 318, 365, 365, 381, 381, 384, 384, 396, 396, 398, 398, 408, 408, 419, 419, 429, 429, 434, 434, 436, 436, 449, 449, 458, 458, 482, 482, 505, 505, 509, 509, 518, 518, 536, 536, 556, 556, 561, 561, 586, 586, 611, 611, 612, 612, 641, 641, 724, 724, 756, 756, 768, 768, 816, 816]}, "dispersion_cm-1": {"(ζ, 0, 0)": {"ζ = 0": [0, 0, 0, 156, 156, 185, 186, 188, 190, 206, 236, 243, 248, 248, 266, 282, 308, 320, 320, 358, 358, 365, 365, 381, 395, 402, 402, 407, 408, 408, 411, 412, 415, 427, 437, 452, 461, 481, 484, 495, 495, 499, 499, 511, 512, 516, 516, 526, 527, 537, 537, 540, 542, 542, 546, 555, 557, 600, 604, 612, 612, 630, 654, 691, 741, 741, 751, 762, 786, 791, 812, 826], "ζ = 1/4*": [50, 86, 102, 163, 165, 178, 184, 186, 191, 230, 232, 241, 246, 248, 263, 275, 299, 327, 330, 330, 335, 339, 374, 386, 388, 394, 395, 395, 399, 402, 425, 430, 436, 438, 441, 454, 463, 472, 482, 489, 497, 498, 502, 505, 507, 521, 526, 529, 535, 537, 538, 538, 542, 548, 549, 559, 562, 599, 600, 608, 620, 631, 648, 676, 739, 743, 750, 756, 797, 797, 811, 824], "ζ = 1/2": [110, 110, 157, 157, 177, 177, 192, 192, 198, 198, 239, 239, 252, 252, 260, 260, 302, 302, 314, 314, 350, 350, 358, 358, 384, 384, 390, 390, 410, 410, 432, 432, 450, 450, 451, 451, 473, 473, 474, 474, 494, 494, 503, 503, 521, 521, 528, 528, 532, 532, 536, 536, 553, 553, 556, 556, 583, 583, 599, 599, 636, 636, 645, 645, 744, 744, 746, 746, 805, 805, 816, 816]}, "(ζ, ζ, 0)": {"ζ = 0": [0, 0, 0, 156, 156, 185, 186, 188, 190, 206, 236, 243, 248, 248, 266, 282, 308, 320, 320, 358, 358, 365, 365, 381, 395, 402, 402, 407, 408, 408, 411, 412, 415, 427, 437, 452, 461, 481, 484, 495, 495, 499, 499, 511, 512, 516, 516, 526, 527, 537, 537, 540, 542, 542, 546, 555, 557, 600, 604, 612, 612, 630, 654, 691, 741, 741, 751, 762, 786, 791, 812, 826], "ζ = 1/4*": [66, 73, 139, 161, 162, 179, 182, 188, 191, 222, 230, 247, 253, 254, 270, 271, 280, 289, 333, 347, 357, 364, 369, 373, 376, 395, 398, 402, 403, 404, 421, 428, 434, 436, 458, 460, 462, 468, 484, 486, 488, 492, 500, 504, 505, 509, 523, 525, 527, 534, 540, 541, 545, 550, 552, 561, 579, 599, 607, 610, 626, 632, 645, 664, 737, 739, 741, 751, 801, 806, 811, 828], "ζ = 1/2": [88, 88, 126, 126, 168, 168, 175, 175, 222, 222, 234, 234, 242, 242, 277, 277, 299, 299, 342, 342, 363, 363, 387, 387, 401, 401, 412, 412, 415, 415, 425, 425, 434, 434, 438, 438, 469, 469, 481, 481, 485, 485, 488, 488, 502, 502, 515, 515, 531, 531, 533, 533, 538, 538, 567, 567, 608, 608, 614, 614, 636, 636, 645, 645, 726, 726, 740, 740, 809, 809, 825, 825]}, "(0, 0, ζ)": {"ζ = 0": [0, 0, 0, 156, 156, 186, 186, 188, 190, 195, 236, 236, 248, 248, 266, 306, 308, 320, 320, 358, 358, 365, 365, 381, 395, 402, 402, 407, 408, 408, 411, 411, 412, 427, 437, 452, 461, 481, 481, 484, 495, 495, 499, 512, 516, 516, 526, 527, 537, 537, 537, 540, 542, 542, 546, 555, 579, 600, 600, 604, 612, 612, 630, 699, 741, 741, 751, 751, 762, 791, 812, 851], "ζ = 1/4*": [73, 73, 163, 163, 168, 182, 182, 231, 234, 234, 249, 265, 265, 275, 298, 316, 316, 333, 334, 355, 356, 356, 367, 367, 386, 386, 394, 406, 420, 420, 424, 424, 425, 437, 441, 443, 458, 469, 469, 476, 481, 483, 483, 497, 511, 514, 524, 529, 529, 532, 541, 541, 542, 542, 544, 551, 565, 589, 600, 600, 622, 622, 629, 677, 732, 732, 741, 741, 760, 789, 820, 842], "ζ = 1/2": [124, 124, 155, 155, 194, 194, 205, 205, 265, 265, 283, 283, 308, 308, 325, 325, 350, 350, 360, 360, 366, 366, 376, 376, 398, 398, 414, 414, 415, 415, 420, 420, 429, 429, 433, 433, 445, 445, 458, 458, 469, 469, 469, 469, 483, 483, 523, 523, 534, 534, 538, 538, 548, 548, 557, 557, 566, 566, 599, 599, 632, 632, 639, 639, 724, 724, 725, 725, 774, 774, 830, 830]}}, "density_of_states": {"bin_width_cm-1": 50, "percent_of_modes": [0, 1, 2, 6, 6, 8, 6, 9, 13, 12, 13, 6, 8, 1, 5, 3, 3]}, "mean_frequency_cm-1": 452, "mean_frequency_by_element_cm-1": {"Li": 438, "V": 399, "N": 490}, "debye_temperature_of_the_mean_frequency_K": 867, "widest_gap_cm-1": 25, "branch_groups": [{"branches": 64, "range_cm-1": [0, 699], "kinetic_energy_percent": {"Li": 64, "N": 29}}, {"branches": 8, "range_cm-1": [724, 851], "kinetic_energy_percent": {"N": 65, "V": 19, "Li": 16}}], "zero_point_energy_meV_per_atom": 84.1, "vibrational_free_energy_meV_per_atom": {"50 K": 84, "100 K": 84, "200 K": 80, "298 K": 70, "600 K": 7, "1000 K": -129}, "vibrational_entropy_J_per_K_mol_atoms": {"50 K": 0.2, "100 K": 1.6, "200 K": 6.7, "298 K": 12.5, "600 K": 26.5, "1000 K": 38.4}, "isochoric_heat_capacity_J_per_K_mol_atoms": {"50 K": 0.7, "100 K": 3.8, "200 K": 11.8, "298 K": 16.9, "600 K": 22.4, "1000 K": 24.0}, "isochoric_specific_heat_at_298_K_J_per_g_K": 1.3, "mean_on_site_force_constant_N_per_m": {"Li": 88, "V": 649, "N": 227}, "rms_displacement_along_one_axis_at_298_K_Å": {"Li": 0.107, "V": 0.058, "N": 0.074}, "rms_displacement_along_one_axis_at_0_K_Å": {"Li": 0.081, "V": 0.035, "N": 0.055}, "rms_displacement_by_axis_at_298_K_Å": {"Li": {"c": 0.105, "perpendicular to c": 0.108}, "V": {"c": 0.057, "perpendicular to c": 0.058}, "N": {"c": 0.075, "perpendicular to c": 0.074}}}, "structure": {"origin_choice": 2, "cell": {"a": 6.708, "c": 4.841}, "sites": [["Li", "2a", 0.75, 0.25, 0.75], ["Li", "4d", 0.25, 0.25, 0.1696], ["Li", "8f", 0.0136, 0.9864, 0.25], ["V", "2b", 0.75, 0.25, 0.25], ["N", "8g", 0.25, 0.5251, 0.9623]], "relaxed_in": "r²SCAN", "starting_structure": "a measured one from the Crystallography Open Database"}, "ground_state": {"method": "r²SCAN", "program": "dft", "energy_above_hull_meV_per_atom": 8, "magnetic_order": "none"}, "notes_on_the_results": {"notes": ["The zone's boundary is listed only where a wave doubles the cell. The softest mode there has 57% of its kinetic energy on Li, 22% on N and 21% on V. Li moves furthest.", "The remaining notes are on the crystal's structure and ground state.", "The crystal lies 8 meV per atom above another structure of this formula, in space group Pa-3."]}, "run_times": {"this_property": ["r²SCAN single point (24 atoms, 64 k-points): 9 s on 4 vCPUs (AMD EPYC).", "r²SCAN single point, 74 runs: from 4 s (24 atoms, 64 k-points) to 41 s (48 atoms, 32 k-points) on 16 vCPUs, summing to 18 min.", "r²SCAN DFPT permittivity and Born charges with their ground state (24 atoms, 72 k-points, further k-points of its own for the field's response): 11 s on 16 vCPUs (Intel Xeon).", "phonopy, phonon spectrum and thermal properties from given force constants (24 atoms): 8 s on 4 vCPUs (Intel Xeon).", "phonopy, phonon density of states from given force constants (24 atoms): 3 s on 4 vCPUs (Intel Xeon).", "phonopy, phonon dispersion from given force constants (24 atoms): 2 s on 4 vCPUs (Intel Xeon).", "Together these used 4.9 vCPU-hours."]}}